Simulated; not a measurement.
{"formula": "KCaMnBr6", "space_group": "P-31c", "property": "electric field gradients and quadrupole couplings", "method": {"name": "r²SCAN+U+rVV10 (U = 1.7 eV on Mn)", "program": "dft", "known_error": "In our tests on 74 crystals, none a known magnet or with a U, 83 quadrupole couplings lay typically 10% from the measured ones, but small ones can be far off, and in four salts with nearly degenerate d orbitals Fe's Mössbauer splittings were mostly 1.6 to 3 times too large."}, "notes": ["The gradients are for atoms at rest. Vzz is the tensor's principal value of largest size. A coupling is the size of eQVzz/h, for the isotope's tabulated quadrupole moment Q (Stone, IAEA, INDC(NDS)-0833, 2021).", "The gradients are those of the magnetic state, whose order, uneven filling of the orbitals or slight distortion can give a site a gradient or an asymmetry that the structure's symmetry forbids. Where it makes a site's atoms differ, the largest is given. An NQR line leaves out the hyperfine field of that order, which would split it.", "The remaining notes are on the crystal's structure and ground state.", "r²SCAN+U+rVV10 can choose the wrong magnetic order, or give one to a crystal that really has none."], "caution": "Some of these results are doubtful; see the notes after them.", "structure": {"cell": {"a": 7.124, "c": 13.462}, "sites": [["K", "2b", 0, 0, 0], ["Ca", "2c", "1/3", "2/3", 0.25], ["Mn", "2d", "2/3", "1/3", 0.25], ["Br", "12i", 0.0294, 0.3861, 0.6354]], "relaxed_in": "r²SCAN+U+rVV10 (U = 1.7 eV on Mn)", "starting_structure": "a calculated one from the Alexandria database"}, "values": {"sites": {"K": {"Vzz_1e21_V_per_m2": -0.2, "asymmetry": 0.0, "isotope": "39K", "quadrupole_coupling_size_MHz": 0.296, "highest_NQR_line_MHz": 0.148}, "Ca": {"Vzz_1e21_V_per_m2": 0.68, "asymmetry": 0.0, "isotope": "43Ca", "quadrupole_coupling_size_MHz": 0.672, "highest_NQR_line_MHz": 0.144}, "Mn": {"Vzz_1e21_V_per_m2": -0.57, "asymmetry": 0.0, "isotope": "55Mn", "quadrupole_coupling_size_MHz": 4.52, "highest_NQR_line_MHz": 1.36}, "Br": {"Vzz_1e21_V_per_m2": 25.7, "asymmetry": 0.37, "Vzz_axis": "towards a neighbouring Mn", "isotope": "79Br", "quadrupole_coupling_size_MHz": 192, "highest_NQR_line_MHz": 97.9}}}, "ground_state": {"method": "r²SCAN+U+rVV10", "program": "dft", "energy_above_hull_meV_per_atom": 90, "magnetic_order": "ferromagnetic", "kind_of_order_is_decided_in_this_method": false}, "notes_on_the_results": {"notes": ["By Löwdin's projections, Br's p orbital along the axis of Vzz holds 1.71 electrons, and the two across it 1.90 each on average. These counts move charge from anions to cations, so they compare only between sites with like neighbours, and to about 0.03 electron. In our tests an imbalance of under 0.2 electron followed the gradient poorly.", "At K, Ca and Mn, a coarser mesh of k-points may change the gradient by up to a quarter, or by 0.04 × 10²¹ V/m² where it is small.", "The remaining notes are on the crystal's structure and ground state.", "The magnetic order is undecided, since the lowest states are too close to rank with confidence.", "The Mn ions lie on a symmetry axis and, by a rough count from the net moment, may have their d level partly filled. Uniform strains that split it led to no clearly lower state, but no run started from a Jahn–Teller distortion that alternates from ion to ion. So r²SCAN+U+rVV10 could have missed a gap that needs such a distortion, or an order of the orbitals or charges.", "The electrons with a U may settle in several states, and this is the lowest that a search found in this cell.", "The crystal comes out as a metal with its U, which suits insulators: a U favours moments, and an order of charges or orbitals that would open a gap can be missed."]}, "run_times": {"this_property": ["r²SCAN+U+rVV10 single point with electric field gradients, 2 runs (18 atoms, spin-polarised): 87 s (196 k-points) and 96 s (405 k-points) on 16 vCPUs (Intel Xeon).", "r²SCAN+U+rVV10 single point (18 atoms, 196 k-points, spin-polarised): 89 s on 16 vCPUs (Intel Xeon).", "Together these used 73 vCPU-minutes."]}}